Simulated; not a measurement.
{"formula": "ScPd5B", "space_group": "P4/mmm", "property": "electric field gradients and quadrupole couplings", "method": {"name": "r²SCAN", "program": "our DFT code", "known_error": "In our tests on 74 crystals, 83 quadrupole couplings of various elements lay typically 10% from the measured ones, and within 25% four times in five, though small ones can be far off."}, "notes": ["The gradients are for atoms at rest. Vzz is the tensor's principal value of largest size. A coupling is the size of eQVzz/h, for the isotope's tabulated quadrupole moment Q (Stone, IAEA, INDC(NDS)-0833, 2021). A site's number counts its element's sites in the structure's order."], "caution": "Some of these results are doubtful; see the notes after them.", "values": {"sites": {"Sc": {"Vzz_1e21_V_per_m2": -1.07, "asymmetry": 0.0, "isotope": "45Sc", "quadrupole_coupling_size_MHz": 5.69, "highest_NQR_line_MHz": 1.22}, "Pd1": {"Vzz_1e21_V_per_m2": -15.5, "asymmetry": 0.0, "isotope": "105Pd", "quadrupole_coupling_size_MHz": 248, "highest_NQR_line_MHz": 74.3}, "Pd2": {"Vzz_1e21_V_per_m2": 2.71, "asymmetry": 0.95, "isotope": "105Pd", "quadrupole_coupling_size_MHz": 43.2, "highest_NQR_line_MHz": 11.5}, "B": {"Vzz_1e21_V_per_m2": 0.05, "asymmetry": 0.0, "Vzz_axis": "along c", "isotope": "11B", "quadrupole_coupling_size_MHz": 0.053, "highest_NQR_line_MHz": 0.027}}}, "structure": {"cell": {"a": 3.821, "c": 6.852}, "sites": [["Sc", "1a", 0, 0, 0], ["Pd", "1c", 0.5, 0.5, 0], ["Pd", "4i", 0, 0.5, 0.3068], ["B", "1d", 0.5, 0.5, 0.5]], "relaxed_in": "r²SCAN", "starting_structure": "a calculated one from the Alexandria database"}, "ground_state": {"method": "r²SCAN", "program": "our DFT code", "energy_above_hull_meV_per_atom": 61, "magnetic_order": "none"}, "notes_on_the_results": {"notes": ["By Löwdin's projections, B's p orbital along the axis of Vzz holds 0.85 electrons, and the two across it 0.84 each on average. These counts move charge from anions to cations, so they compare only between sites with like neighbours, and to about 0.03 electron. In our tests an imbalance of under 0.2 electron followed the gradient poorly.", "The gradient at Pd1 and Pd2 is what is left of large parts that cancel. In our repeats of gradients over 0.3 × 10²¹ V/m² that passed our other checks, our DFT code's and VASP's sizes differed by over a quarter at 3 of 36 sites of Pd and 12 of 55 of Pt.", "At Sc, Pd1 and Pd2, a coarser mesh of k-points may change the gradient by up to a quarter, or by 0.04 × 10²¹ V/m² where it is small.", "Where the asymmetry is near 1, Vzz's sign and axis say little."]}, "run_times": {"this_property": ["Our DFT code, r²SCAN single point with electric field gradients (7 atoms, 3,872 k-points): 12 s on 16 vCPUs (AMD EPYC).", "Our DFT code, r²SCAN single point with electric field gradients (7 atoms, 1,960 k-points): 21 s on 4 vCPUs (AMD EPYC).", "Our DFT code, r²SCAN single point (7 atoms, 810 k-points): 16 s on 4 vCPUs (Intel Xeon).", "Together these used 5.7 vCPU-minutes."]}}